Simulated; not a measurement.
{"formula": "Sc5ZrIn6", "space_group": "Immm", "property": "altermagnetism and spin splitting", "method": {"name": "r²SCAN", "program": "dft", "known_error": "Its classing of a given order agreed with a second analysis for all 137 antiferromagnets in our tests, so it is as sure as the calculated order and structure."}, "notes": ["The remaining notes are on the crystal's structure and ground state.", "r²SCAN can give a metal moments that are too large, or that the real one lacks, and can choose the wrong order."], "caution": "The crystal's structure or ground state is in some doubt; see the notes after the results.", "structure": {"cell": {"a": 4.497, "b": 8.79, "c": 13.487}, "sites": [["Sc", "2a", 0, 0, 0], ["Sc", "4i", 0, 0, 0.3346], ["Sc", "4j", 0.5, 0, 0.1677], ["Zr", "2d", 0.5, 0, 0.5], ["In", "4h", 0, 0.2521, 0.5], ["In", "8l", 0, 0.249, 0.1668]], "relaxed_in": "r²SCAN", "starting_structure": "a calculated one from the Alexandria database"}, "values": {"is_altermagnet": false, "largest_spin_moment_within_a_sphere_μB": 0.66}, "ground_state": {"method": "r²SCAN", "program": "dft", "energy_above_hull_meV_per_atom": 6, "magnetic_order": "antiferromagnetic", "kind_of_order_is_decided_in_this_method": false}, "notes_on_the_results": {"notes": ["In the calculated order, spins are parallel out to 3.19 Å, and opposed in all of the Sc1–Zr pairs at 4.39 Å and in all of the Sc2–Sc3 pairs at 4.39 Å. An element's sites are numbered as they come in the structure. The real crystal's pattern can be another.", "It isn't an altermagnet, since a translation takes one spin's atoms to the other's, which makes the two spins' bands the same at every k-point. None of the orders that were searched is one.", "The remaining notes are on the crystal's structure and ground state.", "The magnetic order is undecided, since the lowest states are too close to rank with confidence."]}}